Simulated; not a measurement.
{"title": "SiCl₂(g) → SiCl₂*, at an atom of a step's edge and a top atom bonded to it (bare Si and bare C) on otherwise H-covered 4H-SiC(000-1) with bilayer steps", "sort": "addition to dangling bonds", "process": "epitaxy on 4H-SiC from the vapour, or its doping, pretreatment or contamination", "equation": "SiCl₂(g) → SiCl₂*", "surface": "H-covered 4H-SiC(000-1) with bilayer steps: the face that ends in C, with a strip of the top bilayer, four zigzag chains wide, that runs along ⟨11-20⟩ and repeats every eight. The slab is two atomic layers thinner between the strips. The site is at the edge that ends in atoms with one dangling bond each. At the other edge, a top atom of Si is bonded to the lower terrace, and one of C bears two H. The terraces are far narrower than an off-axis wafer's, and only one of the polytype's two sorts of bilayer is on top. Each dangling bond bears H, except at the reacting site. The site is an atom of a step's edge and a top atom bonded to it (Si and C), which are bare. What it costs to uncover a site isn't counted. In the equation, * marks a group on the surface.", "molecules": ["dichlorosilylene"], "series": [{"series": "addition to dangling bonds, as the site changes (reaction: SiCl₂(g) → SiCl₂*; crystal: 4H-SiC; face: (000-1) with bilayer steps; cover of the other sites: H)", "what_changes": "the site", "here": "at an atom of a step's edge and a top atom bonded to it (bare Si and bare C)"}, {"series": "addition to dangling bonds, as the reaction changes (crystal: 4H-SiC; face: (000-1) with bilayer steps; cover of the other sites: H; at an atom of a step's edge and a top atom bonded to it (bare Si and bare C))", "what_changes": "the reaction", "here": "SiCl₂(g) → SiCl₂*"}, {"series": "addition to dangling bonds, as the face changes (reaction: SiCl₂(g) → SiCl₂*; crystal: 4H-SiC; cover of the other sites: H; site: an atom of a step's edge and a top atom bonded to it)", "what_changes": "the face", "here": "(000-1) with bilayer steps, at an atom of a step's edge and a top atom bonded to it (bare Si and bare C)"}], "method": {"slab": "The slab has 6 atomic layers, and was built at the bulk's r²SCAN+rVV10 lattice constants. Its lowest two layers are held, as is the underside's ending of H. The top's reconstruction and cover were chosen, and weren't tested against others. For this record DFT relaxed all but the 96 held atoms of the slab's 230 (Si₈₀C₈₀H₇₀), in a periodic cell of 12.30 by 21.30 Å at 90° (2.62 nm²) that is 25 Å high.", "dft": "Plane-wave PAW DFT in our DFT code, with a cutoff of 510 eV (around which the plane waves fade out), the single k-point (0.25, 0.25), Gaussian smearing of 0.02 eV and a dipole correction. Each gas is one molecule in a box, at the same cutoff. Structures were converged on r²SCAN+rVV10's own forces, to 0.03 eV/Å unless a doubt says otherwise, by our optimiser, in which a learned potential only chooses the next point. Each energy is then a single point with a search for lower electronic states, magnetic ones included. The values in HSE06-D3(BJ), rev-vdW-DF2 and RPBE are such single points on r²SCAN+rVV10's structures, and not those methods' own minima or saddles. RPBE has no dispersion term, so can put a state that dispersion binds, as it does a large adsorbed molecule, far too high.", "search": "Paths were searched with the potential PET-MAD (PET-MAD-S 1.6, learned from r²SCAN without spin), with D3(BJ) added. From 1 choice of reacting atoms it relaxed 125 poses with the bonds half made, tried to climb from 5 of them to saddles, and drove the bonds from 10 other starts, and found 10 paths, repeats included. One of the lowest paths was then tried in DFT. A lower path, or another reaction altogether, may exist. Any barrier between the gas and the path's start wasn't searched for in DFT.", "clusters": "A value “on a cluster” is the slab's in HSE06-D3(BJ), plus the named method's less HSE06-D3(BJ)'s on C10H24Cl2Si8, which is cut from each structure around the reacting atoms, with H on its 19 cut bonds. A gas is its own cluster. Those runs are our DFT code's, all-electron and scalar-relativistic, with the functionals in x2c-TZVPPall with added diffuse functions, and with no counterpoise correction. Whatever the cluster leaves out, such as most of a molecule's binding by dispersion, stays the hybrid's. As a test of the cut, the change from r²SCAN+rVV10 to HSE06-D3(BJ) in the reaction energy differs by 0.10 eV between cluster and slab, or 4% of that value.", "zero_point_terms": "They are harmonic, from the vibrations of 13 atoms at and around the reacting bonds, with all the others held. Each is for r²SCAN+rVV10's own states, and needn't suit a method whose value is between others."}, "known_errors": ["This sort of step missed our check against measurements. Against the measured activation energy of acetylene's sticking on Si(001), with zero-point terms added and the lowest of our mechanisms, r²SCAN+rVV10 was 0.50 eV too low (311% of its size). On the same structures the error was 0.48 eV (302%) in HSE06-D3(BJ), 0.41 eV (255%) in rev-vdW-DF2, 0.01 eV (6%) in RPBE. An apparent activation energy of sticking is only a rough measure of the saddle's energy from the gas.", "In 94 random steps of this kind, a second search with two to four times the tries found a path more than 0.1 eV lower, or one with no barrier, in 6, where barriers averaged 1.0 eV. Six slower ones hadn't ended, and neither search can find a mechanism that wasn't among its routes.", "On our structures, mostly of non-metals, VASP's single points repeated 133 of r²SCAN+rVV10's barriers to 0.008 eV on average (1% of their mean size), and 159 reaction energies to 0.012 eV (1%). A finer k-mesh moved such values by under 0.01 eV on average (under 1%), and by 0.17 eV at most.", "Energies are electronic ones, extrapolated to no smearing, with no zero-point, thermal or entropy terms and no spin–orbit coupling. They hold for this slab and coverage, and the slab's size wasn't varied for this case."], "reacting_bonds": {"site_and_mechanism": "the Si atom bridges the two sites", "bonds_to_form": ["Si231–Si19", "Si231–C2"]}, "outcome": "No barrier was found along this path. DFT followed it downhill to the reacted state. It starts 0.47 eV below the reactants apart, with the gas's nearest atom 3.4 Å from one of the surface's. That took a rough scan of the bonds' lengths out of a shallow minimum, which rose by no more than 0.02 eV. The gas can also stay whole, as the adsorbed complex, and the barrier from that is unknown.", "values": [{"quantity": "barrier from the path's start to its end", "definition": "No saddle was found, in r²SCAN+rVV10. The other methods didn't test that.", "eV": {"r²SCAN+rVV10": 0.0}}, {"quantity": "adsorption energy, with a bond of the step's already formed", "definition": "The energy of the adsorbed complex less that of the reactants apart. In that state C2–Si231 formed already, so the step has begun. Only places near the reacting sites were searched.", "eV": {"r²SCAN+rVV10": -1.82, "HSE06-D3(BJ)": -2.06, "rev-vdW-DF2": -1.68, "RPBE": -1.01, "ωB97M-V on a cluster": -1.84}, "agreement": "The slab's 3 methods with dispersion agree on the sign, and span 0.38 eV, or 21% of r²SCAN+rVV10's value. RPBE, without dispersion, has the same sign as r²SCAN+rVV10.", "zero_point_term_to_add_eV": {"r²SCAN+rVV10": 0.03}}, {"quantity": "reaction energy", "definition": "The energy of the path's end less that of the reactants apart. It's negative where the step releases energy. The product is the minimum in which this path ends, and may not be the lowest.", "eV": {"r²SCAN+rVV10": -2.56, "HSE06-D3(BJ)": -2.73, "rev-vdW-DF2": -2.21, "RPBE": -1.56, "ωB97M-V on a cluster": -2.37}, "agreement": "The slab's 3 methods with dispersion agree on the sign, and span 0.52 eV, or 20% of r²SCAN+rVV10's value. RPBE, without dispersion, has the same sign as r²SCAN+rVV10.", "zero_point_term_to_add_eV": {"r²SCAN+rVV10": 0.08}}], "states": {"about": "All of these are r²SCAN+rVV10's, unless a key names another method. An atom's number is its place in the cell, and a bonded neighbour is any atom within about 1.3 times the sum of the covalent radii, which at a saddle can be a mere contact. Energies count from the surface before the step, with any arriving gas far away. Stiff vibrations are the harmonic ones above 1300 cm⁻¹, of the atoms around the reacting bonds alone. A slab's gap and edges are those of the whole thin slab at its k-points, surface states and underside included, so they aren't the material's own. Those points omit Γ, so they can overstate even the slab's gap, and serve only to compare states. Where a molecule has no bound empty level, its LUMO is a state of its box. The dipole is the whole cell's, and is positive where its positive end is on top.", "in_order": [{"state": "the surface before the step", "is": "a minimum", "stiff_vibrations_per_cm": [2124, 3048], "bonded_neighbours_Å": {"C2": "Si19 1.74, Si18 1.82, Si22 1.85", "Si19": "C2 1.74, C3 1.83, C47 1.83"}, "bader_charges_e": {"C2": -2.78, "Si19": 2.72}, "gap_eV": {"r²SCAN+rVV10": 2.13, "HSE06-D3(BJ)": 2.8}, "band_edges_from_the_vacuum_eV": {"r²SCAN+rVV10": {"highest_filled": -4.41, "lowest_empty": -2.27}, "HSE06-D3(BJ)": {"highest_filled": -4.8, "lowest_empty": -2.0}}, "dipole_e_Å": 2.28}, {"state": "the arriving gas", "is": "a molecule of SiCl₂", "bonded_neighbours_Å": {"Si231": "Cl232 2.08, Cl233 2.08"}, "bader_charges_e": {"Si231": 1.51}, "homo_lumo_gap_eV": {"r²SCAN+rVV10": 3.3, "HSE06-D3(BJ)": 4.12}}, {"state": "the adsorbed complex", "is": "a minimum off the path, the lowest that was found with the gas whole, which may lie at another site", "energy_eV": -1.82, "lengths_Å": {"Si231–C2": 2.06, "Si231–Si19": 3.06}, "stiff_vibrations_per_cm": [2211, 2993], "bonded_neighbours_Å": {"C2": "Si19 1.79, Si18 1.88, Si22 1.94, Si231 2.06", "Si19": "C2 1.79, C3 1.81, C47 1.81", "Si231": "C2 2.06, Cl233 2.17, Cl232 2.19"}, "bader_charges_e": {"C2": -2.79, "Si19": 2.73, "Si231": 1.48, "sum over the atoms from the gas": -0.12}, "gap_eV": {"r²SCAN+rVV10": 1.07, "HSE06-D3(BJ)": 1.73}, "dipole_e_Å": 1.07}, {"state": "the path's start", "is": "no minimum, but the point from which DFT's free relaxation began, as the potential's search placed it", "energy_eV": -0.47, "lengths_Å": {"Si231–Si19": 4.12, "Si231–C2": 3.49}}, {"state": "the path's end", "is": "a minimum", "energy_eV": -2.56, "lengths_Å": {"Si231–Si19": 2.28, "Si231–C2": 1.85}, "stiff_vibrations_per_cm": [2189, 3049], "bonded_neighbours_Å": {"C2": "Si231 1.85, Si22 1.87, Si18 1.88, Si19 1.91", "Si19": "C3 1.86, C47 1.87, C2 1.91, Si231 2.28", "Si231": "C2 1.85, Cl233 2.07, Cl232 2.09, Si19 2.28"}, "bader_charges_e": {"C2": -2.91, "Si19": 2.31, "Si231": 2.02, "sum over the atoms from the gas": 0.45}, "gap_eV": {"r²SCAN+rVV10": 2.76, "HSE06-D3(BJ)": 3.4}, "dipole_e_Å": 1.91}]}, "structures": {"about": "Positions in Å of the reacting groups and the atoms that hold them, with the vacuum along +z. The slab is periodic in its plane, so two bonded atoms may be printed a cell apart. The minima and saddles are r²SCAN+rVV10's.", "the path's start": "C2 4.61 9.71 13.19; C3 7.70 9.72 13.13; Si18 3.11 8.88 12.55; Si19 6.10 9.19 12.44; Si22 4.61 11.48 12.58; C47 6.16 8.87 10.63; Si231 5.35 8.71 16.46; Cl232 6.78 9.89 17.49; Cl233 3.63 9.32 17.48", "the path's end": "C2 4.57 9.75 13.16; C3 7.72 9.77 13.09; Si18 3.06 8.89 12.46; Si19 6.16 8.93 12.51; Si22 4.59 11.53 12.58; C47 6.16 8.85 10.64; Si231 5.13 8.63 14.53; Cl232 6.08 9.60 16.11; Cl233 3.75 7.46 15.53"}, "run_times": ["relaxations with the learned potential PET-MAD and D3(BJ) (230 atoms): 66 s on 8 vCPUs (AMD EPYC).", "search for the step's paths with the learned potential PET-MAD and D3(BJ) (233 atoms): 3,093 s on 16 vCPUs (AMD EPYC).", "r²SCAN+rVV10 relaxation in our DFT code, with the learned potential PET-MAD choosing the steps, 3 runs (230 to 233 atoms): 90 to 125 s each on 16 vCPUs (AMD EPYC, Intel Xeon).", "r²SCAN+rVV10 single point in our DFT code, with a search for lower electronic states, 5 runs (230 to 233 atoms): 135 to 494 s each on 16 vCPUs (AMD EPYC, Intel Xeon).", "r²SCAN+rVV10 relaxation of a molecule in our DFT code, with the learned potential PET-MAD choosing the steps (3 atoms): 15 s on 8 vCPUs (AMD EPYC).", "r²SCAN+rVV10 single point of a molecule in our DFT code, with a search for lower electronic states (3 atoms): 24 s on 8 vCPUs (AMD EPYC).", "r²SCAN+rVV10 search for saddles and their ends in our DFT code, with the learned potential PET-MAD choosing the steps (233 atoms): 460 s on 16 vCPUs (AMD EPYC).", "rev-vdW-DF2 single point of a molecule in our DFT code, with a search for lower electronic states (3 atoms): 11 s on 8 vCPUs (AMD EPYC).", "RPBE single point of a molecule in our DFT code, with a search for lower electronic states (3 atoms): 6 s on 8 vCPUs (AMD EPYC).", "HSE06-D3(BJ) single point of a molecule in our DFT code, with a search for lower electronic states (3 atoms): 16 s on 8 vCPUs (AMD EPYC).", "rev-vdW-DF2 single point in our DFT code, with a search for lower electronic states (230 atoms): 135 s on 16 vCPUs (AMD EPYC).", "RPBE single point in our DFT code, with a search for lower electronic states (230 atoms): 126 s on 16 vCPUs (Intel Xeon).", "HSE06-D3(BJ) single point in our DFT code, with a search for lower electronic states (230 atoms): 30 s on one H200.", "rev-vdW-DF2 single points on 2 structures in our DFT code, with a search for lower electronic states (233 atoms): 264 s on 16 vCPUs (AMD EPYC).", "RPBE single points on 2 structures in our DFT code, with a search for lower electronic states (233 atoms): 401 s on 16 vCPUs (AMD EPYC).", "HSE06-D3(BJ) single points on 2 structures in our DFT code, with a search for lower electronic states (233 atoms): 55 s on one H200.", "r²SCAN+rVV10 force constants by finite differences in our DFT code, 3 runs (230 to 233 atoms): 950 to 1,779 s each on 16 vCPUs (AMD EPYC).", "r²SCAN+rVV10 force constants by finite differences in our DFT code (3 atoms): 42 s on 8 vCPUs (AMD EPYC).", "single points of a molecule or a capped cluster in HSE06-D3(BJ), ωB97M-V, r²SCAN+rVV10, in a triple-zeta basis, in our DFT code, 3 runs (41 to 44 atoms): 48 to 59 s each on 16 vCPUs (AMD EPYC).", "single points of a molecule or a capped cluster in HSE06-D3(BJ), ωB97M-V, r²SCAN+rVV10, in a triple-zeta basis, in our DFT code (3 atoms): 6 s on 8 vCPUs (AMD EPYC)."]}